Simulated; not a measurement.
{"fragment": "AlI3", "formula": "AlI3", "covered_by": "N(CH3)2*, 6 in the cell, or 4.4 a nm²", "face": "γ-TiAl(110)", "about": "Part of a network of reactions for the thermal atomic layer deposition of TiAl on itself. The slab was cut from the crystal at rev-vdW-DF2's lattice (a = 2.808, c = 4.064 Å), and is 8.4 Å thick, with its lowest 57% of atoms held and Al outermost. Its indices are those of the usual four-atom cell, whose a is √2 times that one. In rev-vdW-DF2 it had the lowest surface energy, by only 1 to 3%, of 8 endings of 5 low-index faces that aren't polar, each in its smallest cell, at chemical potentials midway between those of the film's equilibria with its two neighbouring solids. In rev-vdW-DF2's tests of this slab with Cl, CO and an adatom, a finer k-mesh than the energies' moved an energy of adsorption by up to 0.02 eV (1.3%), a wider cell (where the site was the same) by 0.02 eV (1.4%), and more held layers by 0.09 eV (6.0%), where the percentages are of those energies' mean size. The film is taken to be this form of the crystal, though it may grow in another, or be amorphous. The clean slab has no moment in rev-vdW-DF2, but r²SCAN+rVV10 has a magnetic state that is 5 meV an atom lower, which isn't used.", "method": "Plane-wave PAW DFT in our DFT code. rev-vdW-DF2 made the structures and vibrations, from starts that learned potentials proposed, and r²SCAN+rVV10, optB88-vdW and RPBE are single points on those structures. optB88-vdW is close kin to rev-vdW-DF2, so their agreement shows little. RPBE has no dispersion, so it binds large fragments too weakly, to the slab and to each other. A star marks what is adsorbed. Energies are electronic, with no zero-point energy unless they say so. PET-MAD ran with D3 dispersion. The slab is Al48Ti36, with its lowest 48 atoms held, in a cell of 1.37 nm² by 27.5 Å, with a dipole correction. Its k-mesh is 2×2 shifted for structures and 3×3 for energies, which are extrapolated from a Gaussian smearing of 0.2 eV. Each energy had a search for lower electronic states. rev-vdW-DF2's also tested for a magnet, and the other methods have spin only where it found one. In a bond or a structure the slab's atoms are marked (s) and the layer's (l), and z is from the slab's highest atom under the layer alone. Atoms count as bonded within 1.22 times the sum of their covalent radii plus 0.1 Å, and hollows of different stacking aren't told apart. Wavenumbers are with the slab held still, so by the reduced mass the stretch of a bond to one of its atoms is too low, by up to about half where that atom is much the lighter. The layer is held still too, so the stretch of a heavy atom's bond to one of its light atoms can be several times too low. The layer's copies are spectators, and whatever the equation names is added to them. Every structure has that same count, which stay whole on the slab but are arranged anew, and its energy is taken against the layer alone, as its own search arranged it, which needn't be the lowest way. What is added can squeeze the spectators into the rest of a small cell, which can cost more than on a wide face at this coverage. Only a metal atom that is added, bare or in a complex, may bond to spectators, and not if one of its ligands is their like. Any other bond to one counts as another species, and so as another step. Whether such a layer would form, or last at a process's temperature, isn't tested here.", "the_layer_alone_in_rev-vdW-DF2": {"copies_by_their_bonds": {"N to 2 Al": 4, "N to 1 Al": 2}}, "known_errors": ["Against 9 binding energies of H, O and small molecules on Ru, Rh and Ir, derived from measurements, the mean absolute error was 0.33 eV (29% of the mean size) in rev-vdW-DF2, 0.49 (43%) in r²SCAN+rVV10, 0.33 (29%) in optB88-vdW and 0.29 (25%) in RPBE. In rev-vdW-DF2, all of them were too strong. RPBE's error is mostly that of NH₃ and two alkanes, which it binds too weakly or not at all. In rev-vdW-DF2, 7 differences between them of over 0.2 eV (0.61 on average) were 25% off, and 100% had the right sign. So rev-vdW-DF2 missed our pass mark (0.2 eV and 25%, with differences under 50% off and 85% right in sign). Trends between faces are barely tested. No measured case had a halogen, a precursor or a large ligand, or was on Mo or a compound.", "In all 26 whole reactions that were checked against tabulated enthalpies (of metal halides, carbonyls and RuO₄), all four methods put the way from the gaseous precursor to the film too far uphill, by a mean 1.6 to 1.9 eV a molecule (47% to 57% of the mean size). Their spread doesn't show this error, and how it's shared among the steps is unknown.", "That check is of clean faces. Among spectators only two values were checked, water's binding among O on Ru and CO's barrier to burning among O on Rh (with 0.44 of a layer, against the measured 0.5), and the mean absolute error was 0.18 eV (20% of the mean size) in rev-vdW-DF2, 0.33 (37%) in r²SCAN+rVV10, 0.18 (21%) in optB88-vdW and 0.27 (30%) in RPBE. These are too few for a pass.", "A lower arrangement may exist. A fragment that is no step's reactant has seldom had such a start.", "Of 161 random states and tops on covered faces, a search twice as long from another seed found one lower by over 0.1 eV for 29 (18%), by 1.12 eV at most, and only a higher one for 25. It found one for 1 of the 2 that had none.", "In 14 random cases with no spin in the narrower cells, VASP's r²SCAN+rVV10 gave the saddles' heights over their two ends within 0.008 eV of this program's on average (1.0% of their mean size), and 0.04 eV at worst."], "search": "The learned potential PET-MAD relaxed 56 starts, and then 32 changes to the lowest. The starts brought the free molecule down onto the layer or into a hole in it, or took its poses from the clean face, so a lower form may lie behind a barrier. Some were set aside, as one of the slab's atoms left its site (7 starts); two spectators came within bonding distance (4 starts); it broke up (1 start); a spectator broke up (1 start). Another learned potential relaxed the lowest again. DFT relaxed 6 of the proposed structures. The given state is from one that was taken from the path of a step.", "reaction": "AlI3(g) → AlI3*", "its_energy_eV": {"covered": {"rev-vdW-DF2": -0.79, "r²SCAN+rVV10": -0.89, "optB88-vdW": -1.03, "RPBE": 0.7, "range": "1.73 eV, 203% of their mean size (0.24 eV without RPBE)", "signs": "differ, but only by RPBE's"}}, "in_rev-vdW-DF2": {"bonded": "I to 1 Al; Al to a spectator's N", "bonds_to_the_slab_Å": {"I2–Al(s)": [3.05]}, "own_bonds_Å": {"Al1–I2": 2.58, "Al1–I3": 2.54, "Al1–I4": 2.55}, "bader_charge_e": 0.05, "bader_charges_e": {"Al1": 2.17, "I2": -0.71, "I3": -0.7, "I4": -0.71}, "work_function_eV": {"the_layer_alone": 3.45, "with_it": 4.47}, "wavenumbers_cm-1": "26 33 38 58 60 64 83 84 126 332 356 362", "to_the_nearest_spectators_Å": ["Al1–N(l) 1.98", "I3–H(l) 3.02", "I2–H(l) 3.05"], "structure_Å": "Al1 0.00 0.00 3.83; I2 -2.18 0.62 2.60; I3 0.73 1.89 5.37; I4 -0.64 -1.97 5.32; Al(s) -1.99 -0.34 -0.29; N(l) 1.36 -0.44 2.47; H(l) 0.78 2.76 2.47; H(l) -4.84 -0.87 2.70"}, "notes": ["On the clean face it relaxed to AlI2* + I*."], "notes_on_the_results": {"doubts": ["AlI3*, with the layer, moves an atom of the slab by about 1.17 Å, so it doesn't simply lie on the face as that was cut."]}, "run_times": ["a search for a fragment's layers with the learned potential PET-MAD (192 atoms): 5,707 s on 16 vCPUs (AMD EPYC).", "anneals by molecular dynamics, and relaxations with a learned potential, and not DFT (138 atoms): 104 s on one shared H100.", "relaxations with a learned potential, and not DFT, 2 runs (138 to 142 atoms): 2 s each on one shared H100.", "rev-vdW-DF2 relaxation of a slab in our DFT code, 11 runs (138 to 142 atoms): 96 to 444 s each on 16 vCPUs (AMD EPYC, Intel Xeon).", "rev-vdW-DF2 single point on a slab in our DFT code, with a search for lower electronic states, 5 runs (138 to 142 atoms): 43 to 531 s each on 16 vCPUs (AMD EPYC, Intel Xeon).", "a search for a fragment's poses with the learned potential PET-MAD (88 atoms): 600 s on 16 vCPUs (AMD EPYC).", "a search for a fragment's poses among spectators with the learned potential PET-MAD (142 atoms): 1,935 s on 16 vCPUs (Intel Xeon).", "r²SCAN+rVV10 single point on a slab in our DFT code, with a search for lower electronic states, 3 runs (138 to 142 atoms): 179 to 307 s each on 16 vCPUs (AMD EPYC).", "optB88-vdW single point on a slab in our DFT code, with a search for lower electronic states, 3 runs (138 to 142 atoms): 61 to 94 s each on 16 vCPUs (AMD EPYC, Intel Xeon).", "RPBE single point on a slab in our DFT code, with a search for lower electronic states, 3 runs (138 to 142 atoms): 52 to 251 s each on 16 vCPUs (AMD EPYC, Intel Xeon).", "rev-vdW-DF2 force constants of an adsorbate by finite differences in our DFT code (142 atoms): 448 s on 16 vCPUs (AMD EPYC).", "rev-vdW-DF2 relaxation with a molecule's height held in our DFT code, with the learned potential PET-MAD choosing the steps (142 atoms): 259 s on 16 vCPUs (AMD EPYC)."]}